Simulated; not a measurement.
{"title": "The residual resistivity of Al3Zr (L12) with vacancies on sites of Al, 5.8 for each 100 of all its sites, which is 8% of its Al sites", "composition, at.%": {"Zr": 26.5, "Al": 73.5}, "the perfect crystal": "Al3Zr (L12), Pm-3m (221)", "series": ["The residual resistivity of Al3Zr (L12) with vacancies on sites of Al", "The residual resistivity of Al3Zr (L12) with defects, about 6 for each 100 of all the crystal's sites", "The residual resistivity of aluminides with vacancies on sites of Al, about 6 for each 100 of all the crystal's sites"], "method": "The Kubo–Greenwood formula, summed by our own script on the levels and velocities of plane-wave PAW DFT in VASP 6.6.1, in r²SCAN, PBEsol and LDA, all on structures that PBEsol relaxed at 400 eV on 2×2×2 k-points. Each method has one self-consistent run on each cell, on 8 other inequivalent k-points, at 400 eV, with a Gaussian smearing of 0.1 eV and the PBE PAW datasets Al and Zr_sv. The runs have no spin, and no moments were tried. A periodic cell conducts perfectly by itself, so each one's conductivity, as a mean over directions, was summed with an added scattering rate η of 0.1 to 0.5 eV (a Lorentzian's half width), and fitted to 1/(ρ + aη) + cη. The result is the cells' mean ρ, and the extrapolation is our own. The atoms are at rest, so it leaves out phonons, as well as grain boundaries, surfaces, spin–orbit coupling and localisation beyond the cell.", "structures found by": "Three supercells of different shapes each had 52 Zr and 156 Al sites. In each, 12 random Al atoms were taken out. Each cell was shaken and relaxed on the learned potential PET-MAD, and PBEsol then relaxed its atoms and its cell. The disorder is frozen in, and wasn't annealed. We didn't calculate whether the crystal would hold so much, or would hold it in this form, so a real film may instead have other defects, clusters or a second phase.", "our tests": "We compared about 680 of our results with about 3 defects for each 100 sites, in PBEsol, with the dilute limit by another method and program, which they needn't match exactly. In hosts with ample carriers, about 530 defects with no spin gave a median of 0.99 times that limit, with four fifths between 0.78 and 1.22 times, and all between 0.3 and 2.5. Another 70 weak scatterers, whose limit is under 5 µΩ·cm, gave 0.8 to 2.3 times, and 34 that were run with spin 0.2 to 1.9. In semimetals and other hosts with few carriers, 46 gave 0.1 to 3.3 times. That leaves out the cases that we call unresolved and ten whose guests lay in another place, and no larger amount was compared. The functionals share these errors, so their spread is no bound on them.", "lab check": "This method narrowly passed its lab check on crystals. r²SCAN (or PBEsol, for three with moments) was off by a factor of 1.32 on average, where our limit for passing is 1.35, against the measured residual resistivities of 21 crystals with 2 to 26% of vacancies or solutes. It gave 0.6 to 1.3 times the measured value, but 3.5 times for one nitride whose perfect crystal is unstable. It put in the right order all ten pairs that differ only in amount, and whose measured values differ by over 20%. None had interstitials or exchanged atoms, and none was of NiAl, TiN, Ru, Mo, Rh or Ir.", "results": {"r²SCAN": {"the residual resistivity, in µΩ·cm": 36.0, "the same from each cell alone, µΩ·cm": [30.6, 35.3, 42.2], "the same from η of 0.2 to 0.6 eV, µΩ·cm": 40.7, "the same for the perfect crystal, which should give zero, µΩ·cm": 0.6, "states at the Fermi level, per eV and atom": 0.29, "the perfect crystal's states there": 0.39}, "PBEsol": {"the residual resistivity, in µΩ·cm": 35.3, "the same from each cell alone, µΩ·cm": [30.7, 34.0, 41.1], "the same from η of 0.2 to 0.6 eV, µΩ·cm": 40.0, "the same for the perfect crystal, which should give zero, µΩ·cm": 0.7, "states at the Fermi level, per eV and atom": 0.31, "the perfect crystal's states there": 0.42}, "LDA": {"the residual resistivity, in µΩ·cm": 35.1, "the same from each cell alone, µΩ·cm": [30.7, 33.9, 40.8], "the same from η of 0.2 to 0.6 eV, µΩ·cm": 39.9, "the same for the perfect crystal, which should give zero, µΩ·cm": 0.7, "states at the Fermi level, per eV and atom": 0.31, "the perfect crystal's states there": 0.42}}, "the methods' range, as % of their mean": 3, "the resistivity over the number of defects for each 100 of all the sites, µΩ·cm": {"r²SCAN": 6.2, "PBEsol": 6.1, "LDA": 6.1}, "each element's rough share of the states at the Fermi level within the atoms' spheres, in r²SCAN, %": {"Zr": 75, "Al": 25}, "the relaxed cells, in PBEsol": {"density, g/cm³": 4.13, "the perfect crystal's density, g/cm³": 4.23, "swelling over the perfect crystal with as many sites, % by volume (unsure by 0.5 points or more)": -1.3, "the largest principal strain of any cell against the perfect crystal, at equal volumes, % (unsure by up to 2 points)": 0.2, "rms move of the atoms from their sites, Å": 0.05, "shortest and typical distance from an atom of the first element to the nearest of the second, Å": {"Zr–Zr": [3.96, 4.02], "Zr–Al": [2.79, 2.84], "Al–Al": [2.75, 2.83]}}, "the first cell": {"vectors, Å": [[-0.002, -12.165, -8.116], [-0.004, -8.101, 12.162], [-16.214, -0.004, 0.002]], "atoms, Å": [["Al", -12.16, -14.19, 2.02], ["Al", -10.15, -16.22, 2.02], ["Al", -10.13, -14.23, -0.05], ["Al", -12.19, -14.23, 6.12], ["Al", -10.15, -14.24, 4.13], ["Al", -12.23, -10.09, -2.05], ["Al", -10.14, -12.12, -2.05], ["Al", -10.12, -10.09, -4.1], ["Al", -12.17, -10.13, 2.02], ["Al", -10.13, -12.18, 2.03], ["Al", -10.11, -10.13, -0.01], ["Al", -12.17, -10.13, 6.09], ["Al", -10.14, -12.16, 6.08], ["Al", -10.13, -10.13, 4.04], ["Al", -12.15, -10.13, 10.14], ["Al", -10.11, -4.09, -2.04], ["Al", -10.13, -10.13, 8.11], ["Al", -12.28, -6.12, -2.09], ["Al", -10.15, -8.1, -2.05], ["Al", -10.17, -14.23, 8.06], ["Al", -12.2, -6.08, 2.07], ["Al", -10.14, -8.09, 2.03], ["Al", -10.15, -6.08, -0.01], ["Al", -12.17, -6.05, 6.05], ["Al", -10.1, -8.07, 6.08], ["Al", -10.12, -6.04, 4.13], ["Al", -12.17, -18.25, 2.03], ["Al", -10.13, -8.09, 10.14], ["Al", -10.1, -6.03, 7.99], ["Al", -12.19, -2.04, 2.02], ["Al", -10.14, -4.07, 2.04], ["Al", -10.13, -2.04, -0.01], ["Al", -12.13, -14.24, -2.03], ["Al", -10.13, -14.24, -4.02], ["Al", -12.1, -10.1, -6.08], ["Al", -10.13, -12.18, -6.08], ["Al", -10.14, -18.2, 4.1], ["Al", -8.11, -14.18, 2.03], ["Al", -6.08, -16.21, 2.05], ["Al", -6.09, -14.16, -0.01], ["Al", -8.1, -14.3, 6.08], ["Al", -6.08, -14.23, 4.1], ["Al", -8.07, -10.13, -2.01], ["Al", -6.09, -12.12, -2.01], ["Al", -6.09, -10.09, -4.14], ["Al", -8.07, -10.13, 1.98], ["Al", -6.09, -12.13, 1.99], ["Al", -8.11, -10.1, 6.09], ["Al", -6.09, -12.15, 6.11], ["Al", -6.09, -10.12, 4.08], ["Al", -8.05, -10.18, 10.14], ["Al", -6.09, -10.17, 8.15], ["Al", -8.06, -6.04, -2.04], ["Al", -6.07, -8.16, -2.02], ["Al", -6.08, -6.1, -4.06], ["Al", -8.1, -6.08, 2.04], ["Al", -6.09, -8.12, 1.98], ["Al", -6.08, -6.06, -0.04], ["Al", -6.12, -8.07, 6.1], ["Al", -6.13, -6.09, 4.08], ["Al", -8.12, -18.24, 2.0], ["Al", -6.08, -8.07, 10.15], ["Al", -6.13, -6.07, 8.07], ["Al", -8.12, -2.03, 2.03], ["Al", -6.04, -4.02, 2.0], ["Al", -6.05, -2.07, 0.0], ["Al", -8.13, -14.27, -2.05], ["Al", -6.16, -4.09, 6.08], ["Al", -6.04, -14.19, -4.09], ["Al", -8.1, -10.04, -6.09], ["Al", -6.05, -12.23, -6.1], ["Al", -6.09, -18.2, 4.1], ["Al", -4.06, -14.19, 2.03], ["Al", -2.03, -16.21, 2.02], ["Al", -2.03, -14.19, -0.01], ["Al", -4.1, -14.24, 6.09], ["Al", -2.01, -16.25, 6.09], ["Al", -2.02, -14.19, 4.07], ["Al", -4.09, -10.13, -2.01], ["Al", -2.03, -12.15, -2.05], ["Al", -1.98, -10.13, -4.11], ["Al", -4.1, -10.13, 1.98], ["Al", -2.03, -12.16, 2.02], ["Al", -2.06, -10.13, -0.02], ["Al", -4.06, -10.12, 6.09], ["Al", -2.04, -12.16, 6.08], ["Al", -2.04, -10.13, 4.04], ["Al", -4.12, -10.18, 10.16], ["Al", -2.0, -4.03, -2.03], ["Al", -1.99, -10.13, 8.16], ["Al", -4.1, -6.03, -2.04], ["Al", -2.01, -8.1, -2.04], ["Al", -2.01, -6.08, -4.05], ["Al", -4.07, -6.05, 2.02], ["Al", -2.03, -8.1, 2.02], ["Al", -2.02, -6.07, -0.01], ["Al", -4.04, -6.08, 6.09], ["Al", -2.03, -8.1, 6.08], ["Al", -2.0, -6.08, 4.05], ["Al", -4.04, -18.24, 2.03], ["Al", -1.99, -8.16, 10.14], ["Al", -2.02, -6.08, 8.1], ["Al", -2.07, -4.02, 2.02], ["Al", -2.03, -2.03, 0.01], ["Al", -4.08, -14.2, -2.07], ["Al", -2.03, -4.05, 6.08], ["Al", -2.08, -14.19, -4.11], ["Al", -4.11, -10.13, -6.09], ["Al", -2.04, -12.16, -6.09], ["Al", -1.99, -18.25, 4.1], ["Al", -16.21, -14.19, 2.02], ["Al", -14.19, -16.22, 2.03], ["Al", -14.19, -14.2, -0.02], ["Al", -16.17, -14.22, 6.13], ["Al", -14.21, -16.21, 6.14], ["Al", -14.19, -14.19, 4.04], ["Al", -16.17, -10.09, -2.07], ["Al", -14.18, -12.2, -2.04], ["Al", -14.22, -10.08, -4.06], ["Al", -16.21, -10.13, 2.02], ["Al", -14.19, -12.15, 2.01], ["Al", -14.19, -10.09, -0.04], ["Al", -16.21, -10.14, 6.11], ["Al", -14.18, -12.22, 6.13], ["Al", -14.19, -10.12, 4.07], ["Al", -14.23, -4.05, -2.07], ["Al", -14.23, -10.15, 8.14], ["Al", -16.13, -6.1, -2.07], ["Al", -16.18, -6.08, 2.06], ["Al", -14.19, -8.08, 2.04], ["Al", -14.19, -6.12, -0.06], ["Al", -16.17, -6.08, 6.04], ["Al", -14.18, -8.05, 6.04], ["Al", -16.22, -18.27, 2.06], ["Al", -14.23, -8.15, 10.15], ["Al", -14.19, -6.08, 8.13], ["Al", -16.19, -2.01, 2.0], ["Al", -14.19, -4.11, 2.06], ["Al", -14.23, -2.04, -0.04], ["Al", -0.01, -14.19, -2.05], ["Al", -14.17, -4.1, 6.04], ["Al", -14.18, -14.23, -4.06], ["Al", -14.22, -12.09, -6.08], ["Al", -14.24, -18.24, 4.12], ["Zr", -12.17, -16.23, 0.01], ["Zr", -12.19, -16.22, 4.04], ["Zr", -12.17, -12.17, -4.06], ["Zr", -12.16, -12.16, -0.02], ["Zr", -12.17, -12.17, 4.06], ["Zr", -12.14, -12.14, 8.11], ["Zr", -12.14, -8.14, -4.06], ["Zr", -12.15, -8.11, 0.0], ["Zr", -12.14, -8.13, 4.06], ["Zr", -12.17, -8.1, 8.11], ["Zr", -12.17, -4.07, -0.02], ["Zr", -12.15, -4.05, 4.04], ["Zr", -12.17, -12.16, -8.11], ["Zr", -8.08, -16.18, 0.05], ["Zr", -8.12, -16.22, 4.0], ["Zr", -8.1, -12.17, -4.06], ["Zr", -8.14, -12.19, -0.02], ["Zr", -8.1, -12.16, 4.06], ["Zr", -8.13, -12.17, 8.07], ["Zr", -8.11, -8.1, -4.01], ["Zr", -8.13, -8.08, -0.02], ["Zr", -8.11, -8.12, 4.03], ["Zr", -8.11, -8.12, 8.14], ["Zr", -8.13, -4.07, 0.02], ["Zr", -8.08, -4.03, 4.0], ["Zr", -8.1, -12.16, -8.11], ["Zr", -4.07, -16.21, -0.01], ["Zr", -4.03, -16.22, 4.04], ["Zr", -4.06, -12.13, -4.04], ["Zr", -4.03, -12.19, -0.01], ["Zr", -4.07, -12.15, 4.06], ["Zr", -4.04, -12.15, 8.09], ["Zr", -4.04, -8.11, -4.03], ["Zr", -4.04, -8.08, -0.01], ["Zr", -4.07, -8.1, 4.04], ["Zr", -4.06, -8.11, 8.12], ["Zr", -4.04, -4.08, 0.0], ["Zr", -4.07, -4.09, 4.08], ["Zr", -4.06, -20.25, 4.03], ["Zr", -16.21, -16.22, -0.01], ["Zr", -16.21, -16.19, 4.05], ["Zr", -16.21, -12.19, -4.04], ["Zr", -16.22, -12.15, -0.02], ["Zr", -16.21, -12.16, 4.06], ["Zr", -0.03, -12.16, 8.08], ["Zr", -0.04, -8.1, -4.05], ["Zr", -0.02, -8.11, 0.01], ["Zr", -0.02, -8.13, 4.05], ["Zr", -16.21, -8.08, 8.09], ["Zr", -16.21, -4.08, 0.02], ["Zr", -0.03, -4.03, 4.05], ["Zr", -0.01, -12.17, -8.1]]}, "run_times": ["relaxations with the learned potential PET-MAD, and not DFT, 4 runs (196 to 208 atoms): 32 to 33 s each on 4 vCPUs (AMD EPYC, Intel Xeon).", "PBEsol relaxation, in VASP, 4 runs (196 to 208 atoms): 757 to 3,077 s each on 32 vCPUs (AMD EPYC, Intel Xeon).", "r²SCAN single point with optical matrix elements, in VASP, 6 runs (196 to 208 atoms): 1,874 to 2,527 s each on 32 vCPUs (AMD EPYC, Intel Xeon).", "PBEsol single point with optical matrix elements, in VASP, 6 runs (196 to 208 atoms): 952 to 1,774 s each on 32 vCPUs (AMD EPYC).", "LDA single point with optical matrix elements, in VASP, 6 runs (196 to 208 atoms): 1,139 to 1,682 s each on 32 vCPUs (AMD EPYC, Intel Xeon)."]}